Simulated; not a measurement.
{"formula": "ZnSnSb2", "space_group": "I-42d", "property": "core-level shift in X-ray photoemission", "of": {"line": "Sb 3d", "reference": "antimony, in space group 166"}, "method": {"name": "r²SCAN without spin–orbit coupling, with a core electron taken out of one atom in a supercell of 64 atoms, and the valence electrons relaxed (ΔSCF). Our own script subtracts the reference crystal's result", "program": "VASP 6.6.1, with our DFT code and pydefect 0.10.1 for a charged supercell's images", "known_error": "In our tests on 31 lines of mostly covalent crystals with a gap and no oxygen or halogen, it missed the measured shifts by 0.3 eV on average, usually too high, and by about 0.9 in diamond, AlN and ZnS, while in ionic oxides most shifts were about 1 eV too high."}, "notes": ["The hole leaves the supercell charged. The screening part includes a correction of +0.10 eV for its periodic images, with the electrons' permittivity of 17.1 to 17.3 that our DFT code gives in r²SCAN.", "Counted from the valence band's top, as the known error's measurements of such crystals are too, a shift tells as much of that top as of the atom's charge. Counted from the Fermi level, as most spectra are, the line would lie higher by up to that top's real distance from the conduction band. The top is r²SCAN's, whose error differs between kinds of state, so a small shift between two crystals with unlike tops may be the functional's.", "If the valence band's top is mainly of the p states of Sb, spin–orbit coupling would raise it, and the shift with it, by tenths of an eV.", "A positive shift is a higher binding energy than the reference's. The initial-state part is from the level's depth in the ground state, and the screening part is positive where the hole is screened less well than in the reference. Satellites, vibrations and surfaces are left out.", "The level's depth is from the crystal's own cell, and the screening part from two runs of the supercell with the same settings, with the hole and without. There the hole's atom is a species of its own, and the others may have softer PAW files.", "The reference was calculated at its measured structure.", "The remaining notes are on the crystal's structure and ground state.", "With spin–orbit coupling a gap in r²SCAN+rVV10 is usually too narrow, so it needn't be nearer the real one than the gap without."], "caution": "The crystal's structure or ground state is in some doubt; see the notes after the results.", "values": {"binding_energy_from_the_valence_band_top_eV": 527.83, "binding_energy_shift_eV": -0.37, "initial_state_part_eV": -0.68, "screening_part_eV": 0.31, "counted_from": "the valence band's top", "reference_counted_from": "the Fermi level"}, "structure": {"cell": {"a": 6.277, "c": 12.607}, "sites": [["Zn", "4a", 0, 0, 0], ["Sn", "4b", 0, 0, 0.5], ["Sb", "8d", 0.2234, 0.25, 0.125]], "relaxed_in": "r²SCAN+rVV10", "starting_structure": "a calculated one from the Materials Project"}, "ground_state": {"method": "r²SCAN+rVV10", "program": "our DFT code", "energy_above_hull_meV_per_atom": 0, "magnetic_order": "none"}, "notes_on_the_results": {"notes": ["The remaining notes are on the crystal's structure and ground state.", "In r²SCAN+rVV10, a gap as narrow as this crystal's is often half the real one, or less."]}, "run_times": {"this_property": ["Our DFT code, r²SCAN DFPT permittivity and Born charges with their ground state (8 atoms, 147 k-points, 10×10×10 k-mesh for the density and further k-points of its own for the field's response): 1.9 min on 16 vCPUs (AMD EPYC).", "pydefect, image-charge correction: 2 s on 4 vCPUs (AMD EPYC).", "Its runs, timed or not, include those on its reference."]}}